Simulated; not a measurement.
{"formula": "Fe4Pt5Ag", "space_group": "P4/mmm", "property": "relaxed structure and formation energy", "method": {"name": "r²SCAN", "program": "our DFT code", "known_error": "On magnetic metals in our tests, it missed measured formation enthalpies by 0.08 eV per atom and volumes by 2% on average. Its competing phases and elements may have used any of our builds. Put on one zero, their energies agreed within 0.13 meV per atom in nine of ten, but about one magnetic run in fifty ended in another state."}, "notes": ["A learned potential took the relaxation's first steps, and DFT finished it. No distortion of lower symmetry was looked for, except any that an order of spins or orbitals brings, so the crystal may be unstable against one.", "The values with spin–orbit coupling rest on a further run, with no atom moved and the spins started along c. All the others leave it out. In our tests on six compounds, our DFT code and VASP differed by 0.01 eV per atom on average in the coupling's effect on the formation energy.", "The hull is built from a list of measured and predicted phases of these elements, in the same method. Most of those were relaxed by a learned potential and then loosely by DFT, which in a few left the potential's cell as it was.", "In our tests the cohesive energies of 22 transition metals missed by 0.4 eV per atom on average, and a compound carries its elements' errors in proportion.", "The states at the Fermi level are averaged over about 0.1 eV.", "A label such as Fe1 counts that element's sites, in the structure's order.", "The formation energy is relative to ferromagnetic bcc Fe, fcc Pt and fcc Ag.", "Our list of phases has no other structure of this formula, so none was compared.", "r²SCAN puts the magnetic metals Cr, Fe and Co too low in energy beside many of their compounds, so one that has been made can seem unstable, most of all where that element is among its competing phases. In our tests, the formation energies of CoSb, Co₂P, Zr₂Co, HfCo₂, FeGe, FeSi and Cr₃Si lay about 0.1 to 0.2 eV per atom above measured ones, but those of Pt's alloys with Cr or Fe (CrPt₃, FePt, FePt₃ and Fe₃Pt) lay about as far below.", "r²SCAN can give a metal moments that are too large, or that the real one lacks, and can choose the wrong order."], "caution": "Some of these results are doubtful; see the notes after them.", "structure": {"cell": {"a": 2.754, "c": 18.959}, "sites": [["Fe", "2g", 0, 0, 0.0973], ["Fe", "2g", 0, 0, 0.2925], ["Pt", "1c", 0.5, 0.5, 0], ["Pt", "2h", 0.5, 0.5, 0.1947], ["Pt", "2h", 0.5, 0.5, 0.3861], ["Ag", "1b", 0, 0, 0.5]], "relaxed_in": "r²SCAN", "before_relaxation": {"source": "a calculated one from the Alexandria database", "space_group": "P4/mmm", "cell": {"a": 2.749, "c": 19.269}, "sites": [["Fe", "2g", 0, 0, 0.0972], ["Fe", "2g", 0, 0, 0.2916], ["Pt", "1c", 0.5, 0.5, 0], ["Pt", "2h", 0.5, 0.5, 0.1941], ["Pt", "2h", 0.5, 0.5, 0.3852], ["Ag", "1b", 0, 0, 0.5]]}}, "values": {"formation_energy_eV_per_atom": -0.287, "energy_above_hull_meV_per_atom": 11, "cohesive_energy_eV_per_atom": 5.28, "band_gap_eV": 0.0, "states_at_fermi_level_per_eV_per_atom": 0.63, "unenhanced_sommerfeld_coefficient_mJ_per_K2_per_mol_of_atoms": 1.48, "density_g_per_cm3": 15.09, "volume_Å3_per_atom": 14.38, "magnetic_order": "ferromagnetic", "kind_of_order_is_decided_in_this_method": false, "net_moment_μB_per_formula_unit": 14.61, "formation_energy_with_spin_orbit_eV_per_atom": -0.269, "band_gap_with_spin_orbit_eV": 0.0, "states_at_fermi_level_with_spin_orbit_per_eV_per_atom": 0.62, "dimensions_of_bonding": 3, "is_polar": false, "nearest_neighbours_Å": {"Fe–Pt": 2.63, "Ag–Ag": 2.75}, "neighbours": {"Fe1": "8 Pt at 2.68 Å and 4 Fe at 2.75 Å [cuboctahedron]", "Fe2": "8 Pt (4 at 2.63 and 4 at 2.69 Å) and 4 Fe at 2.75 Å [cuboctahedron]", "Pt1": "8 Fe at 2.68 Å and 4 Pt at 2.75 Å [cuboctahedron]", "Pt2": "8 Fe (4 at 2.68 and 4 at 2.69 Å) and 4 Pt at 2.75 Å [cuboctahedron]", "Pt3": "4 Fe at 2.63 Å, 4 Pt at 2.75 Å and 4 Ag at 2.91 Å [cuboctahedron]", "Ag": "4 Ag at 2.75 Å and 8 Pt at 2.91 Å [cuboctahedron]"}, "shortest_distances_of_other_pairs_Å": {"Fe–Ag": 3.93}, "lowest_mixture_of_other_formulas": [{"formula": "FePt", "space_group": "P4/mmm", "share_of_atoms": 0.7, "formation_energy_eV_per_atom": -0.341, "structure_is_from": "the Materials Project"}, {"formula": "FePt3", "space_group": "Pm-3m", "share_of_atoms": 0.2, "formation_energy_eV_per_atom": -0.297, "structure_is_from": "the Materials Project"}, {"formula": "Ag", "share_of_atoms": 0.1}], "energy_above_that_mixture_meV_per_atom": 11}, "notes_on_the_results": {"notes": ["The magnetic order is undecided, since the lowest states are too close to rank with confidence."]}, "run_times": {"relaxation_and_ground_state": ["The learned potential PET-OMat, first guess at the structure, which DFT may not use (10 atoms): 7 s on 4 vCPUs (Intel Xeon).", "Our DFT code, r²SCAN single point, 15 runs: from 11 s (10 atoms, 242 k-points, light settings) to 34 s (20 atoms, 121 k-points, spin-polarised, light settings) on 4 vCPUs (AMD EPYC), summing to 5.5 min.", "Our DFT code, r²SCAN single point, 21 runs (spin-polarised): from 10 s (20 atoms, 162 k-points, light settings) to 61 s (40 atoms, 64 k-points, light settings) on 16 vCPUs (AMD EPYC), summing to 6.5 min.", "Our DFT code, r²SCAN relaxation, 2 runs (spin-polarised, 5 steps): 16 s (10 atoms, 256 k-points) and 24 s (20 atoms, 128 k-points) on 16 vCPUs (AMD EPYC).", "Our DFT code, r²SCAN single point (20 atoms, 121 k-points, spin-polarised, light settings): 1.9 min on 4 vCPUs (AMD EPYC).", "Our DFT code, r²SCAN relaxation (20 atoms, 128 k-points, spin-polarised, 6 steps): 1.9 min on 16 vCPUs (AMD EPYC).", "Our DFT code, r²SCAN single point with band energies (10 atoms, 648 k-points, bands at 177 k-points, spin-polarised): 19 s on 16 vCPUs (AMD EPYC).", "Our DFT code, r²SCAN single point with density of states (10 atoms, 162 k-points, 1,296-point k-mesh for the density of states, spin-polarised): 15 s on 16 vCPUs (AMD EPYC).", "Our DFT code, r²SCAN+SOC single point with density of states (10 atoms, 162 k-points, 1,296-point k-mesh for the density of states): 38 s on 16 vCPUs (AMD EPYC).", "Together these used 3.2 vCPU-hours."]}}